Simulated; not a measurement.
{"formula": "KLiPu2O4", "space_group": "Cmcm", "property": "orbital make-up of the electronic states", "method": {"name": "r²SCAN+U (U = 1 eV on Pu), with Löwdin's projections of the states", "program": "dft", "known_error": "We haven't tested it with a U on an f shell, and without a U another choice of orbitals often changes a share by 10 to 60% of itself, and typically moves a centre by 0.1 eV, or by 0.3 for an early metal's d and 0.7 for a metal's p."}, "notes": ["The DFT code projects the states on free atoms' orbitals, made orthogonal by Löwdin's method, and our own script averages over energy, so counts and shares are approximate.", "A shell's centre is the mean energy of the middle 80% of its filled states, over all its element's atoms, and its marks are the means around their 10% and 90% points. Its count includes its share of the bonds, so a formally empty shell has one too.", "What a shell has below the lowest energy that is counted, as in the 2s bands of N, O and F, is left out, so its count can be short.", "Energies are from the valence-band top, and states are counted down to −12 eV, or −17 for K 3p. A shell may have gaps between its marks, so its centre is a mean and needn't be a level. Weight in a distant band can pull a mark far out, and the centre too.", "The U lowers the filled states of the shell that it acts on and raises the empty ones, so these figures depend on its size.", "In reality the 5f states of Pu are much changed by spin–orbit coupling and by correlation, which are left out, so their figures are only a rough guide.", "The shares of the highest filled and the lowest empty state are means over any states that are degenerate with them. Those within 0.3 eV can differ, since a flatter band nearby can outweigh that state.", "The rest of the states lies in shells that aren't named, such as most elements' outer s, or in no orbital, as between the atoms. Most metals' empty p shells aren't projected on, so their neighbours' counts and shares take in part of that weight.", "The d shell of Pu is wide enough to take in part of the neighbours' states, so its weight in the filled states can be too high.", "The remaining notes are on the crystal's structure and ground state.", "With spin–orbit coupling a gap in r²SCAN+U is usually too narrow, so it needn't be nearer the real one than the gap without.", "r²SCAN+U can choose the wrong magnetic order, or give one to a crystal that really has none."], "caution": "The crystal's structure or ground state is in some doubt; see the notes after the results.", "structure": {"cell": {"a": 3.58, "b": 11.907, "c": 11.753}, "sites": [["K", "4c", 0, 0.0989, 0.25], ["Li", "4c", 0, 0.8211, 0.25], ["Pu", "8f", 0, 0.3693, 0.0568], ["O", "4a", 0, 0, 0], ["O", "4c", 0, 0.4061, 0.25], ["O", "8f", 0, 0.2499, 0.6045]], "relaxed_in": "r²SCAN+U (U = 1 eV on Pu)", "starting_structure": "a calculated one from the Alexandria database"}, "values": {"filled_shells": {"K 3p": {"electrons_per_atom": 5.9, "centre_eV": -14.95, "lower_mark_eV": -15.1, "upper_mark_eV": -14.9}, "Pu 6d": {"electrons_per_atom": 1.3, "centre_eV": -4.5, "lower_mark_eV": -5.3, "upper_mark_eV": -2.7}, "Pu 5f": {"electrons_per_atom": 5.2, "centre_eV": -0.86, "lower_mark_eV": -3.1, "upper_mark_eV": -0.2}, "O 2p": {"electrons_per_atom": 4.9, "centre_eV": -4.06, "lower_mark_eV": -5.1, "upper_mark_eV": -3.1}}, "shares_within_0.3_eV_of_the_valence_band_top_percent": {"Pu 5f": 90, "O 2p": 8, "Pu 6d": 1, "the rest": 1}, "shares_within_0.3_eV_of_the_conduction_band_bottom_percent": {"Pu 6d": 41, "Pu 5f": 40, "O 2p": 6, "the rest": 13}, "shares_of_the_highest_filled_state_percent": {"Pu 5f": 79, "O 2p": 18, "Pu 6d": 2, "the rest": 2}, "shares_of_the_lowest_empty_state_percent": {"Pu 6d": 47, "Pu 5f": 28, "O 2p": 8, "the rest": 18}, "other_spins_edge_below_the_valence_band_top_eV": 2.89, "other_spins_edge_above_the_conduction_band_bottom_eV": 0.91, "top_and_bottom_have_opposite_spins": false}, "ground_state": {"method": "r²SCAN+U", "program": "dft", "energy_above_hull_meV_per_atom": 10, "magnetic_order": "ferromagnetic"}, "notes_on_the_results": {"notes": ["The highest energy at which K 3p holds most of the states is −14.78 eV, and the next band begins 9.05 eV above that.", "The remaining notes are on the crystal's structure and ground state.", "The ground state's moments on plutonium are the spins alone, without the orbital moments that spin–orbit coupling brings. The real moments on plutonium, and their order, may be quite different, or they may vanish.", "An order of the f orbitals shifts atoms by up to 0.04 Å, which is averaged out in the structure that is given.", "The electrons with a U may settle in several states, and this is the lowest that a search found in this cell."]}, "run_times": {"this_property": ["r²SCAN+U single point with density of states (16 atoms, 135 k-points, 800-point k-mesh for the density of states, spin-polarised): 5.0 min on 16 vCPUs (Intel Xeon)."]}}